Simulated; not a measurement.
{"formula": "TiTa3Ru4", "space_group": "Pmmm", "property": "relaxed structure and formation energy", "method": {"name": "r²SCAN", "program": "dft", "known_error": "On alloys and other crystals with few anions or none in our tests, it missed measured formation enthalpies by 0.05 eV per atom and volumes by 1.5% on average. Its competing phases and elements may have used any of our builds. Put on one zero, their energies agreed within 0.13 meV per atom in nine of ten, but about one magnetic run in fifty ended in another state."}, "notes": ["A learned potential took the relaxation's first steps, and DFT finished it. No distortion of lower symmetry was looked for, except any that an order of spins or orbitals brings, so the crystal may be unstable against one.", "The values with spin–orbit coupling rest on a further run, with no atom moved and the spins started along c. All the others leave it out.", "The hull is built from a list of measured and predicted phases of these elements, in the same method. Most of those were relaxed by a learned potential and then loosely by DFT, which in a few left the potential's cell as it was.", "In our tests the cohesive energies of 22 transition metals missed by 0.4 eV per atom on average, and a compound carries its elements' errors in proportion.", "The states at the Fermi level are averaged over about 0.1 eV.", "A label such as Ta1 counts that element's sites, in the structure's order.", "The formation energy is relative to ω-Ti (lower in r²SCAN than its usual form), bcc Ta and hcp Ru.", "Our list of phases has no other structure of this formula, so none was compared.", "The magnetic orders were compared without spin–orbit coupling, which is strong on Ru, and can change which is lowest."], "caution": "Some of these results are doubtful; see the notes after them.", "structure": {"cell": {"a": 3.091, "b": 4.458, "c": 8.952}, "sites": [["Ti", "1a", 0, 0, 0], ["Ta", "1c", 0, 0, 0.5], ["Ta", "2r", 0, 0.5, 0.25], ["Ru", "1f", 0.5, 0.5, 0], ["Ru", "1h", 0.5, 0.5, 0.5], ["Ru", "2s", 0.5, 0, 0.2398]], "relaxed_in": "r²SCAN", "before_relaxation": {"source": "a calculated one from the Alexandria database", "space_group": "Pmmm", "cell": {"a": 3.069, "b": 4.502, "c": 9.085}, "sites": [["Ti", "1a", 0, 0, 0], ["Ta", "1c", 0, 0, 0.5], ["Ta", "2r", 0, 0.5, 0.2501], ["Ru", "1f", 0.5, 0.5, 0], ["Ru", "1h", 0.5, 0.5, 0.5], ["Ru", "2s", 0.5, 0, 0.2365]]}}, "values": {"formation_energy_eV_per_atom": -0.464, "energy_above_hull_meV_per_atom": 69, "cohesive_energy_eV_per_atom": 7.18, "band_gap_eV": 0.0, "states_at_fermi_level_per_eV_per_atom": 0.86, "unenhanced_sommerfeld_coefficient_mJ_per_K2_per_mol_of_atoms": 2.02, "density_g_per_cm3": 13.4, "volume_Å3_per_atom": 15.42, "magnetic_order": "ferromagnetic", "kind_of_order_is_decided_in_this_method": true, "net_moment_μB_per_formula_unit": 1.2, "formation_energy_with_spin_orbit_eV_per_atom": -0.472, "band_gap_with_spin_orbit_eV": 0.0, "states_at_fermi_level_with_spin_orbit_per_eV_per_atom": 0.87, "dimensions_of_bonding": 3, "is_polar": false, "nearest_neighbours_Å": {"Ti–Ru": 2.65, "Ta–Ru": 2.71}, "neighbours": {"Ti": "8 Ru (4 at 2.65 and 4 at 2.71 Å), 2 Ti at 3.09 Å and 4 Ta at 3.16 Å", "Ta1": "8 Ru (4 at 2.71 and 4 at 2.79 Å) and 6 Ta (2 at 3.09 and 4 at 3.16 Å)", "Ta2": "8 Ru (4 at 2.71 and 4 at 2.72 Å), 4 Ta (2 at 3.09 and 2 at 3.16 Å) and 2 Ti at 3.16 Å", "Ru1": "4 Ti at 2.71 Å, 4 Ta at 2.72 Å and 6 Ru at 3.09 Å", "Ru2": "8 Ta (4 at 2.71 and 4 at 2.72 Å) and 6 Ru (2 at 3.09 and 4 at 3.22 Å)", "Ru3": "2 Ti at 2.65 Å, 6 Ta (4 at 2.71 and 2 at 2.79 Å) and 6 Ru (4 at 3.09 and 2 at 3.22 Å)"}, "lowest_mixture_of_other_formulas": [{"formula": "TaRu", "space_group": "P2/m", "share_of_atoms": 0.7, "formation_energy_eV_per_atom": -0.429, "structure_is_from": "our own calculations"}, {"formula": "Ti5TaRu6", "space_group": "Immm", "share_of_atoms": 0.3, "formation_energy_eV_per_atom": -0.778, "structure_is_from": "Alexandria"}], "energy_above_that_mixture_meV_per_atom": 69}, "notes_on_the_results": {"notes": ["DFT often gives a metal weak moments that the real one lacks, so this one's may not be real."]}, "run_times": {"relaxation_and_ground_state": ["The learned potential PET-MAD, first guess at the structure, which DFT may not use (8 atoms): 11 s on 4 vCPUs (Intel Xeon).", "r²SCAN single point, 12 runs: from 8 s (8 atoms, 252 k-points, light settings) to 64 s (16 atoms, 120 k-points, spin-polarised, light settings) on 4 vCPUs, summing to 5.3 min.", "r²SCAN single point, 9 runs (spin-polarised): from 16 s (16 atoms, 126 k-points, light settings) to 33 s (16 atoms, 352 k-points) on 16 vCPUs (AMD EPYC), summing to 3.2 min.", "r²SCAN relaxation, 4 runs (spin-polarised): from 18 s (8 atoms, 288 k-points, 6 steps) to 82 s (16 atoms, 352 k-points, 5 steps) on 16 vCPUs (AMD EPYC), summing to 2.8 min.", "r²SCAN single point, 2 runs (16 atoms, 120 k-points, spin-polarised, light settings): 2.0 to 3.2 min each on 4 vCPUs (AMD EPYC).", "r²SCAN single point (16 atoms, 135 k-points, spin-polarised, light settings): 49 s on 16 vCPUs (AMD EPYC).", "r²SCAN single point with band energies (8 atoms, 704 k-points, bands at 318 k-points, spin-polarised): 20 s on 16 vCPUs (AMD EPYC).", "r²SCAN single point with density of states (8 atoms, 216 k-points, 1,728-point k-mesh for the density of states, spin-polarised): 10 s on 16 vCPUs (AMD EPYC).", "r²SCAN+SOC single point with density of states (8 atoms, 216 k-points, 1,728-point k-mesh for the density of states): 53 s on 16 vCPUs (AMD EPYC).", "Together these used 2.9 vCPU-hours."]}}